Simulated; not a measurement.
{"formula": "TaRu2Au", "space_group": "P4/mmm", "property": "optical response and colour of a metal", "method": {"name": "r²SCAN", "program": "dft", "known_error": "In our tests on 21 metals, its reflectance near 633 nm missed the measured one by 4 percentage points in the median, but by 19 to 28 in copper, TiN and AuAl₂, and in an earlier test by 38 in VN."}, "notes": ["The spectrum is that of independent particles, without local fields or spin–orbit coupling. The free electrons' damping isn't calculated, but taken as 0.1 eV. The transitions between bands are smeared by 0.1 eV, and their lifetimes, which would smooth peaks and dips, are left out.", "A reflectance is a flat surface's at normal incidence, and the colour is that of its mirror reflection in daylight. They and ε are means over polarisations. The film is free-standing and has that mean ε, and the sunlight is AM1.5G. The sphere is far smaller than the wavelength, and a value for a range is a mean over photon energy.", "r²SCAN puts the filled d bands of Au too high, so any transitions from them begin too low, in a true metal by some tenths of an eV.", "The lowest plasmon is taken as the first energy at which ε₁ rises through zero with an ε₂ under 2, or under 5 if that zero is sharp. The strongest peak of energy loss can lie far higher. Over 8 eV ε₁ often grazes zero, so the plasmon can be many eV wide, and another zero could have counted. Its energy hasn't been tested against measurement."], "structure": {"cell": {"a": 4.02, "c": 3.746}, "sites": [["Ta", "1a", 0, 0, 0], ["Ru", "2e", 0, 0.5, 0.5], ["Au", "1c", 0.5, 0.5, 0]], "relaxed_in": "r²SCAN", "starting_structure": "a calculated one from the Alexandria database"}, "values": {"unscreened_plasma_energy_of_free_electrons_eV": 5.25, "least_unscreened_plasma_energy_over_polarisations_eV": 4.51, "polarisation_of_plasmon_and_onset": "across c", "lowest_plasmon_eV": 13.87, "interband_onset_eV": null, "reflectance_percent": {"450 nm": 63, "550 nm": 62, "633 nm": 60, "650 nm": 60}, "permittivity_at_633_nm": {"ε1": 16, "ε2": 39}, "interband_ε2": {"0.5 eV": 22, "0.75 eV": 29, "1 eV": 29, "1.25 eV": 26, "1.5 eV": 30, "2 eV": 38, "3 eV": 31, "5 eV": 11}, "colour_CIELAB": {"L*": 83, "a*": -2, "b*": -1, "C*": 2}, "sunlight_absorbed_by_an_opaque_piece_percent": 39, "daylight_through_a_10_nm_film_percent": 9, "width_of_hyperbolic_range_eV": 0.0, "absorption_of_a_small_sphere_in_water_um2_per_um3": {"400 to 700 nm": 6.8, "700 to 1350 nm": 3.4}, "mean_interband_ε2_from_800_to_2500_nm": 28}, "ground_state": {"method": "r²SCAN", "program": "dft", "energy_above_hull_meV_per_atom": 78, "magnetic_order": "none"}, "notes_on_the_results": {"notes": ["The free electrons' plasma energy is 5.25 eV (5.6 across c and 4.5 along c). The plasmon is given for light polarised across c, where the crystal conducts best. That polarisation's ε₁ first rises through zero at 1.08 eV, but with an ε₂ of 28 that is too damped to count as a plasmon. The lowest zero that is sharp, or has little loss, is the plasmon at 13.87 eV.", "Up to 8 eV, the mean ε₂ of the transitions between bands has local peaks of 31 at 0.9 eV and 44 at 2.3 eV. For light polarised across c, the ε₂ of the transitions between bands is already over 1 at 0.3 eV, the lowest energy that is looked at, so no onset is given. A clear window, in which it stays under 1 just above the plasmon, is looked for only where the plasmon lies under 5 eV.", "The absorption of a small sphere of it in water has no strong, clear peak between 0.5 and 5 eV, but rises to 47 μm² per μm³ by 5 eV. The sphere's plasmon needs ε₁ near −3.5 and a small ε₂.", "From 0.63 eV to 1.07 eV, ε₁ is negative for one polarisation and positive for another, and that is the widest of several such stretches. But to count as hyperbolic it has to be larger in size than ε₂ in both, and no such range is 0.05 eV wide. Within that stretch it comes nearest at 0.73 eV, where ε is −18 + 40i across c and 14 + 29i along c."]}, "run_times": {"this_property": ["r²SCAN single point with independent-particle optics (4 atoms, 972 k-points, 68 bands, k·p interpolation between the k-points): 43 s on 4 vCPUs (AMD EPYC)."]}}